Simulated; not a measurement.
{"formula": "LaAuAsO", "space_group": "P4/nmm", "property": "orbital make-up of the electronic states", "method": {"name": "r²SCAN, with Löwdin's projections of the states", "program": "our DFT code", "known_error": "In our tests on 61 crystals, our DFT code and VASP agreed within 0.05 eV on a centre and 1 point on a share nine times in ten, but another choice of orbitals often changes a share by 10 to 60% of itself, and typically moves a centre by 0.1 eV, or by 0.3 for an early metal's d and 0.7 for a metal's p."}, "notes": ["Our DFT code projects the states on free atoms' orbitals, made orthogonal by Löwdin's method, and our own script averages over energy, so counts and shares are approximate.", "A shell's centre is the mean energy of the middle 80% of its filled states, over all its element's atoms, and its marks are the means around their 10% and 90% points. Its count includes its share of the bonds, so a formally empty shell has one too.", "What a shell has below the lowest energy that is counted, as in the 2s bands of N, O and F, is left out, so its count can be short.", "Energies are from the Fermi level, and states are counted down to −12 eV, or −17 for As 4s. A shell may have gaps between its marks, so its centre is a mean and needn't be a level. Weight in a distant band can pull a mark far out, and the centre too.", "Densities of states are of both spins, and are converged to about 5%, except beside narrow peaks and in dips. Those at the Fermi level are averaged over about 0.1 eV, so beside a steep edge they take in its tail.", "The rest of the states lies in shells that aren't named, such as most elements' outer s, or in no orbital, as between the atoms. Most metals' empty p shells aren't projected on, so their neighbours' counts and shares take in part of that weight.", "The d shell of La is wide enough to take in part of the neighbours' states, so its weight in the filled states and at the Fermi level can be too high.", "The f shell of La is empty in the free atom, so its count is mixed in from other states, and its weight in the filled states and at the Fermi level depends much on the projection.", "These states are calculated without spin–orbit coupling, which would split Au 5d."], "values": {"filled_shells": {"La 5d": {"electrons_per_atom": 1.4, "centre_eV": -3.89, "lower_mark_eV": -6.7, "upper_mark_eV": -1.2}, "La 4f": {"electrons_per_atom": 0.2, "centre_eV": -2.83, "lower_mark_eV": -4.3, "upper_mark_eV": -0.3}, "Au 5d": {"electrons_per_atom": 9.6, "centre_eV": -4.65, "lower_mark_eV": -6.1, "upper_mark_eV": -2.5}, "As 4s": {"electrons_per_atom": 1.7, "centre_eV": -11.03, "lower_mark_eV": -12.0, "upper_mark_eV": -4.9}, "As 4p": {"electrons_per_atom": 3.8, "centre_eV": -2.99, "lower_mark_eV": -6.1, "upper_mark_eV": -0.3}, "O 2p": {"electrons_per_atom": 4.7, "centre_eV": -3.68, "lower_mark_eV": -4.4, "upper_mark_eV": -2.8}}, "states_at_the_fermi_level_per_eV_per_atom": 0.61, "mean_states_per_eV_per_atom_in_ranges_from_the_fermi_level": {"−1.5 to 0 eV": 0.42, "−0.3 to 0 eV": 0.62, "0 to 0.3 eV": 0.4, "0 to 1.5 eV": 0.17}, "shares_at_the_fermi_level_percent": {"As 4p": 60, "Au 5d": 19, "La 5d": 7, "O 2p": 4, "La 4f": 3, "As 4s": 1, "the rest": 6}, "states_at_the_fermi_level_per_eV_per_atom_of_its_element": {"La 5d": 0.16, "La 4f": 0.075, "Au 5d": 0.46, "As 4s": 0.017, "As 4p": 1.46, "O 2p": 0.097}}, "structure": {"origin_choice": 2, "cell": {"a": 4.212, "c": 8.802}, "sites": [["La", "2c", 0.25, 0.25, 0.3682], ["Au", "2a", 0.75, 0.25, 0], ["As", "2c", 0.25, 0.25, 0.8195], ["O", "2b", 0.75, 0.25, 0.5]], "relaxed_in": "r²SCAN", "starting_structure": "a calculated one from the Open Quantum Materials Database"}, "ground_state": {"method": "r²SCAN", "program": "our DFT code", "energy_above_hull_meV_per_atom": 89, "magnetic_order": "none"}, "notes_on_the_results": {"notes": ["Within 1.5 eV of the Fermi level the density of states, per eV and atom and averaged over about 0.1 eV, is highest (0.67) at −0.10 eV. It stays above half of that from −0.83 to +0.18 eV. Within 1.5 eV of the Fermi level it is lowest (0.000) at the upper end of that range."]}, "run_times": {"this_property": ["Our DFT code, r²SCAN single point with density of states (8 atoms, 324 k-points, 2,048-point k-mesh for the density of states): 15 s on 16 vCPUs (AMD EPYC)."]}}